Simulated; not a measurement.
{"formula": "LaHgGe", "space_group": "C2/m", "property": "relaxed structure and formation energy", "method": {"name": "r²SCAN", "program": "our DFT code", "known_error": "On alloys and other crystals with few anions or none in our tests, it missed measured formation enthalpies by 0.05 eV per atom and volumes by 1.5% on average. Its competing phases and elements may have used any of our builds. Put on one zero, their energies agreed within 0.13 meV per atom in nine of ten, but about one magnetic run in fifty ended in another state."}, "notes": ["A learned potential took the relaxation's first steps, and DFT finished it. No distortion of lower symmetry was looked for, except any that an order of spins or orbitals brings, so the crystal may be unstable against one.", "The values with spin–orbit coupling rest on a further run, with no atom moved. All the others leave it out. In our tests on six compounds, our DFT code and VASP differed by 0.01 eV per atom on average in the coupling's effect on the formation energy.", "The hull is built from a list of measured and predicted phases of these elements, in the same method. Most of those were relaxed by a learned potential and then loosely by DFT, which in a few left the potential's cell as it was.", "The states at the Fermi level are averaged over about 0.1 eV.", "Our list of phases has no other structure of this formula, so none was compared."], "values": {"formation_energy_eV_per_atom": -0.715, "energy_above_hull_meV_per_atom": 0, "cohesive_energy_eV_per_atom": 3.47, "band_gap_eV": 0.0, "states_at_fermi_level_per_eV_per_atom": 0.47, "unenhanced_sommerfeld_coefficient_mJ_per_K2_per_mol_of_atoms": 1.11, "density_g_per_cm3": 8.79, "volume_Å3_per_atom": 25.96, "magnetic_order": "none", "formation_energy_with_spin_orbit_eV_per_atom": -0.74, "band_gap_with_spin_orbit_eV": 0.0, "states_at_fermi_level_with_spin_orbit_per_eV_per_atom": 0.47, "dimensions_of_bonding": 3, "is_polar": false, "nearest_neighbours_Å": {"Ge–Ge": 2.56, "Hg–Ge": 2.86, "La–Ge": 3.2}, "neighbours": {"La": "6 Ge (2 at 3.20, 2 at 3.22 and 2 at 3.37 Å), 3 Hg (1 at 3.24 and 2 at 3.31 Å) and 2 La at 3.94 and 3.95 Å", "Hg": "1 Ge at 2.86 Å, 2 Hg at 2.88 Å and 3 La (1 at 3.24 and 2 at 3.31 Å)", "Ge": "2 Ge at 2.56 and 2.62 Å, 1 Hg at 2.86 Å and 6 La (2 at 3.20, 2 at 3.22 and 2 at 3.37 Å)"}, "lowest_mixture_of_other_formulas": [{"formula": "La3Ge5", "space_group": "Fdd2", "share_of_atoms": 0.381, "formation_energy_eV_per_atom": -0.855, "structure_is_from": "the Materials Project"}, {"formula": "LaHg3", "space_group": "P6_3/mmc", "share_of_atoms": 0.381, "formation_energy_eV_per_atom": -0.507, "structure_is_from": "the Materials Project"}, {"formula": "La2HgGe2", "space_group": "P4/mbm", "share_of_atoms": 0.238, "formation_energy_eV_per_atom": -0.809, "structure_is_from": "Alexandria"}], "energy_above_that_mixture_meV_per_atom": -3}, "structure": {"cell": {"a": 16.899, "b": 4.593, "c": 4.123, "beta": 103.28}, "sites": [["La", "4i", 0.1022, 0, 0.3457], ["Hg", "4i", 0.2822, 0, 0.1983], ["Ge", "4i", 0.4522, 0, 0.2092]], "relaxed_in": "r²SCAN", "before_relaxation": {"source": "a calculated one from the Alexandria database", "space_group": "C2/m", "cell": {"a": 17.169, "b": 4.546, "c": 4.146, "beta": 101.87}, "sites": [["La", "4i", 0.0998, 0, 0.3334], ["Hg", "4i", 0.2828, 0, 0.2144], ["Ge", "4i", 0.4524, 0, 0.2127]]}}, "notes_on_the_results": {"notes": ["The formation energy is relative to double hcp La, solid Hg and diamond Ge.", "The relaxed crystal is itself among the listed phases, one from Alexandria.", "No lower state came from starting with parallel or opposed spins."]}, "run_times": {"relaxation_and_ground_state": ["The learned potential PET-MAD, first guess at the structure, which DFT may not use (6 atoms): 14 s on 4 vCPUs (AMD EPYC).", "Our DFT code, r²SCAN single point, 9 runs (6 atoms): from 9 s (224 k-points, light settings) to 33 s (224 k-points, spin-polarised, light settings) on 4 vCPUs (Intel Xeon), summing to 2.6 min.", "Our DFT code, r²SCAN single point, 4 runs (12 atoms, 120 k-points, spin-polarised, light settings): 10 to 25 s each on 16 vCPUs, summing to 62 s.", "Our DFT code, r²SCAN relaxation (6 atoms, 243 k-points, 6 steps): 15 s on 16 vCPUs (Intel Xeon).", "Our DFT code, r²SCAN single point with band energies (6 atoms, 320 k-points, bands at 396 k-points): 16 s on 16 vCPUs (Intel Xeon).", "Our DFT code, r²SCAN single point with density of states (6 atoms, 135 k-points, 1,080-point k-mesh for the density of states): 8 s on 16 vCPUs (Intel Xeon).", "Our DFT code, r²SCAN+SOC single point with density of states (6 atoms, 135 k-points, 1,080-point k-mesh for the density of states): 45 s on 16 vCPUs (Intel Xeon).", "Together these used 50 vCPU-minutes."]}}